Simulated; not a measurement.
{"material": "amorphous SiO₂/largely crystalline HfO₂ with an oxide layer of 75% P and 25% Ba", "family": "dipole layers between amorphous silica and largely crystalline hafnia", "design": {"dopant": "P", "codopant": "Ba", "share": 25}, "added_cations_1e14_per_cm2": {"Ba": 1.81, "P": 5.44}, "method": "Learned potentials made this structure. NEP89 quenched the two films, and PET-MAD relaxed them, and then, with every mass set to 25 u, melted the middle of the stack at 5000 K, held it at 3200 K for 4.5 ps, cooled it to 1400 K in 9 ps and then to 100 K, and relaxed it. r²SCAN at 500 eV (PAW, Γ point, dipole correction) then relaxed it for up to 12 steps, towards 0.12 eV/Å. Atoms tagged 0 stayed where the potentials put them, and those tagged 2 moved as one body. The undoped stacks' and crystalline oxides' values were calculated beforehand in the DFT code, with the same PAW files. A threshold shift is the vacuum step of a blank, which is the same stack with a layer of HfO₂, less this stack's. In trials with P alone, no chain of bonds joined the silica to the hafnia in 3 of 16 cells. The shift of such a cell is that of two separate faces with the oxide between them, and not of a bonded gate stack.", "check_against_measurements": "This method missed its check: for six elements, differences between mean shifts were 0.32 V off, where 0.25 was allowed and predicting no change gives 0.44. That supports a large change's direction, and not its size. The other quantities are unchecked. No measured shift was compared for Ba. No measured shift was compared for P.", "limits": "There is no silicon channel, gate metal or fixed charge, and the layer was put at the interface by hand. The potentials have no explicit long-range electrostatics. PET-MAD's energies favour large dipoles more than r²SCAN's do, so it probably exaggerates differences between layers. The slab's free faces can set its gap. The melt's height is fixed by an assumed volume for each oxide, which the added thickness mostly repeats.", "note": "This is one small glass. Its step scatters from glass to glass by 0.6 to 1.2 V, depending on the layer, so only the mean of many is a prediction. A state's shares are as the DFT code divides it among the atoms, and another division would give other shares.", "zero_of_the_shifts": "The blank only adds HfO₂ to HfO₂, which should shift nothing, yet its vacuum step lies 0.26 ± 0.05 V from that of the stack with no layer, for an unknown cause. So the zero of these shifts is unsure by about that much, and those from the blank were mostly more negative than the measured ones.", "threshold_shift_of_all_cells_V": {"mean": -0.817, "standard_error": 0.097, "cells": 127, "mean_from_the_stack_with_no_layer": -0.553}, "r2SCAN": {"vacuum_step_hafnia_less_silica_eV": -0.291, "slab_gap_eV": 4.093, "highest_filled_state_shares": {"O": 0.96, "Si": 0.0, "Hf": 0.04, "P": 0.0, "Ba": 0.0}, "lowest_empty_state_shares": {"O": 0.61, "Si": 0.2, "Hf": 0.15, "P": 0.02, "Ba": 0.02}, "threshold_shift_V": -1.132, "largest_force_left_eV_per_angstrom": 0.088, "dopants": {"Ba": {"effective_coordination_number": 5.33, "oxygen_bond_angstrom": 2.699, "share_of_its_oxygens_on_Si": 0.36, "share_of_its_oxygens_on_Hf": 0.55}, "P": {"effective_coordination_number": 3.91, "oxygen_bond_angstrom": 1.54, "share_of_its_oxygens_on_Si": 0.29, "share_of_its_oxygens_on_Hf": 0.62}}, "Si_O_Si_bridges": 40, "oxygens_on_one_Si": 16, "O_O_bonds": 0}, "structure_from_the_learned_potentials": {"cell_angstrom": [10.5, 10.5, 30.0], "elements": "O O Si O O O O O O Si Si O Si Si Si O O O Si O O O Si O O O Si Si O O Si O O O Si O Si O O Si O O O O O Si O Si O Si Si O O Si Si Si O O O O O Si O O O O Si Si O O O O Hf Hf O Hf O O Hf O Hf O O Hf Hf O Hf O Hf O O O O O O Hf O O O O O Hf O Hf O O Hf Hf O O Hf O O O O O O O O O Hf O O O O Hf O O Hf Hf Hf O O Hf O Hf Hf O O O O O Hf O O O O P O P O P P O O O O Ba O O O P O Ba O O O P O", "tags": "1000010001111101010001000001111010010001110111011001110010010001001010101112121211112221212222111111221111212121222121221211221211112222222211221111111111111111111111111", "positions_angstrom": [[5.338, 3.816, 10.152], [2.27, 1.735, 8.346], [4.449, 5.534, 6.149], [8.019, 7.15, 5.156], [8.524, 3.012, 6.381], [9.61, 5.958, 9.865], [5.318, 6.712, 5.408], [0.569, 9.319, 8.596], [6.514, 10.289, 7.646], [2.709, 0.777, 9.546], [1.334, 0.167, 12.123], [5.983, 8.939, 9.818], [8.14, 4.554, 12.62], [5.122, 2.291, 10.768], [6.81, 8.898, 8.464], [0.235, 1.045, 13.016], [5.598, 1.404, 5.783], [8.348, 9.019, 9.069], [6.651, 0.181, 6.048], [6.735, 7.722, 7.354], [9.37, 0.597, 7.8], [5.283, 2.126, 12.429], [8.494, 4.187, 7.493], [1.124, 5.967, 8.272], [9.398, 8.479, 6.847], [2.342, 7.92, 7.125], [1.857, 1.486, 6.758], [9.646, 4.292, 10.014], [6.062, 1.086, 10.182], [1.123, 9.1, 12.236], [6.81, 1.643, 16.261], [7.057, 4.287, 8.194], [3.106, 7.495, 13.05], [2.818, 5.676, 6.055], [5.484, 4.293, 8.538], [8.816, 3.833, 13.798], [4.62, 2.615, 6.281], [8.17, 0.663, 5.612], [8.886, 5.684, 7.077], [5.797, 10.135, 10.885], [3.579, 6.476, 17.664], [6.065, 7.056, 14.111], [1.88, 10.378, 6.527], [4.354, 9.677, 11.495], [8.528, 3.944, 11.141], [0.76, 5.917, 9.872], [4.791, 5.529, 7.744], [1.578, 7.586, 12.486], [6.549, 1.711, 14.654], [1.972, 9.331, 7.76], [1.638, 6.504, 6.805], [5.9, 7.232, 11.758], [3.66, 1.734, 10.415], [5.136, 6.711, 18.045], [9.27, 1.555, 6.477], [6.573, 7.714, 5.734], [1.459, 6.816, 11.04], [0.367, 1.914, 6.2], [4.869, 4.063, 5.549], [4.912, 10.24, 14.157], [4.868, 2.918, 7.883], [9.285, 6.987, 6.195], [3.149, 9.836, 8.752], [6.12, 7.374, 16.988], [9.59, 3.572, 8.521], [6.321, 9.27, 5.262], [5.815, 0.885, 13.436], [9.541, 9.507, 8.103], [1.48, 0.534, 10.585], [3.066, 2.214, 5.961], [0.757, 4.327, 10.393], [0.346, 6.641, 5.803], [5.157, 4.617, 20.649], [8.346, 7.011, 20.642], [1.543, 8.605, 18.695], [3.128, 0.666, 23.307], [6.549, 0.483, 21.257], [8.378, 9.758, 22.828], [8.106, 7.119, 16.834], [6.627, 7.353, 24.841], [7.649, 4.374, 18.295], [3.332, 0.195, 16.827], [7.842, 5.219, 16.497], [4.777, 8.563, 13.082], [10.128, 5.914, 23.318], [3.124, 4.54, 24.792], [8.381, 3.249, 24.414], [8.227, 6.37, 18.781], [4.879, 8.501, 24.412], [7.034, 8.53, 20.677], [1.379, 7.03, 23.026], [4.877, 1.784, 23.021], [4.878, 7.032, 23.023], [3.126, 9.79, 24.775], [9.963, 0.041, 17.006], [6.07, 1.499, 19.593], [1.104, 5.72, 19.09], [0.613, 7.073, 13.713], [5.431, 1.579, 17.25], [10.178, 0.479, 21.173], [10.126, 7.352, 24.841], [3.128, 5.913, 23.318], [2.727, 0.647, 21.177], [2.463, 2.114, 19.857], [4.85, 7.604, 19.398], [9.788, 8.477, 20.59], [6.627, 5.916, 23.315], [1.441, 9.976, 17.176], [10.132, 2.099, 24.834], [1.193, 0.994, 15.422], [8.378, 8.504, 24.413], [3.45, 5.67, 20.828], [8.383, 4.508, 22.835], [1.382, 1.784, 23.016], [1.374, 9.756, 22.828], [7.852, 0.824, 19.141], [6.63, 9.796, 24.784], [2.956, 8.485, 20.863], [4.884, 9.757, 22.829], [10.133, 4.542, 24.792], [1.264, 9.718, 20.583], [3.128, 2.096, 24.841], [5.688, 5.25, 18.602], [4.329, 2.787, 20.294], [4.874, 4.506, 22.835], [4.878, 3.249, 24.416], [1.415, 0.596, 18.957], [6.629, 4.543, 24.786], [2.703, 6.993, 19.407], [4.982, 9.144, 20.742], [8.434, 10.121, 20.59], [6.777, 3.392, 19.867], [8.377, 7.033, 23.024], [10.13, 0.665, 23.308], [6.628, 2.102, 24.837], [1.378, 8.5, 24.412], [6.628, 0.667, 23.309], [3.131, 7.35, 24.844], [10.128, 9.794, 24.783], [8.38, 1.784, 23.021], [9.648, 4.138, 18.829], [4.735, 0.002, 19.419], [1.381, 3.248, 24.414], [1.378, 4.504, 22.833], [2.505, 0.749, 13.177], [1.564, 3.034, 13.987], [6.693, 5.862, 21.223], [0.88, 6.985, 15.304], [8.401, 8.909, 18.077], [6.628, 6.428, 12.823], [3.87, 2.351, 15.513], [3.855, 1.634, 16.823], [8.664, 9.777, 16.835], [6.408, 4.848, 12.767], [7.473, 0.2, 16.511], [1.056, 3.517, 20.263], [8.65, 8.774, 15.676], [3.717, 4.552, 14.317], [1.844, 5.828, 15.453], [8.184, 6.295, 12.658], [3.151, 2.436, 17.918], [1.403, 1.541, 14.037], [1.362, 8.363, 15.808], [10.166, 3.856, 15.835], [6.616, 10.324, 12.351], [10.061, 6.588, 15.974], [9.972, 5.515, 20.949], [0.2, 4.72, 19.815], [7.669, 2.767, 16.968]]}, "structure_after_r2SCAN": {"cell_angstrom": [10.5, 10.5, 30.0], "elements": "O O Si O O O O O O Si Si O Si Si Si O O O Si O O O Si O O O Si Si O O Si O O O Si O Si O O Si O O O O O Si O Si O Si Si O O Si Si Si O O O O O Si O O O O Si Si O O O O Hf Hf O Hf O O Hf O Hf O O Hf Hf O Hf O Hf O O O O O O Hf O O O O O Hf O Hf O O Hf Hf O O Hf O O O O O O O O O Hf O O O O Hf O O Hf Hf Hf O O Hf O Hf Hf O O O O O Hf O O O O P O P O P P O O O O Ba O O O P O Ba O O O P O", "tags": "1000010001111101010001000001111010010001110111011001110010010001001010101112121211112221212222111111221111212121222121221211221211112222222211221111111111111111111111111", "positions_angstrom": [[5.316, 3.805, 10.133], [2.27, 1.735, 8.346], [4.449, 5.534, 6.149], [8.019, 7.15, 5.156], [8.524, 3.012, 6.381], [9.607, 5.934, 9.864], [5.318, 6.712, 5.408], [0.569, 9.319, 8.596], [6.514, 10.289, 7.646], [2.688, 0.768, 9.553], [1.262, 0.049, 12.072], [5.946, 8.881, 9.775], [8.107, 4.489, 12.534], [5.084, 2.273, 10.73], [6.81, 8.898, 8.464], [0.285, 1.012, 12.998], [5.598, 1.404, 5.783], [8.344, 9.033, 9.07], [6.651, 0.181, 6.048], [6.735, 7.722, 7.354], [9.37, 0.597, 7.8], [5.314, 2.047, 12.361], [8.494, 4.187, 7.493], [1.124, 5.967, 8.272], [9.398, 8.479, 6.847], [2.342, 7.92, 7.125], [1.857, 1.486, 6.758], [9.637, 4.273, 10.009], [5.958, 1.06, 10.06], [0.898, 9.006, 12.165], [6.93, 1.262, 16.051], [7.057, 4.287, 8.194], [2.993, 7.561, 12.99], [2.818, 5.676, 6.055], [5.484, 4.293, 8.538], [8.876, 3.788, 13.657], [4.62, 2.615, 6.281], [8.17, 0.663, 5.612], [8.886, 5.684, 7.077], [5.757, 10.114, 10.792], [3.625, 5.972, 17.264], [5.991, 6.951, 13.964], [1.88, 10.378, 6.527], [4.33, 9.652, 11.419], [8.468, 3.879, 11.048], [0.753, 5.881, 9.848], [4.791, 5.529, 7.744], [1.494, 7.528, 12.38], [6.715, 1.53, 14.468], [1.972, 9.331, 7.76], [1.638, 6.504, 6.805], [5.784, 7.077, 11.611], [3.592, 1.755, 10.44], [5.16, 6.254, 17.719], [9.27, 1.555, 6.477], [6.573, 7.714, 5.734], [1.511, 6.822, 10.909], [0.367, 1.914, 6.2], [4.869, 4.063, 5.549], [5.01, 10.113, 14.032], [4.868, 2.918, 7.883], [9.285, 6.987, 6.195], [3.149, 9.836, 8.752], [6.121, 6.953, 16.675], [9.59, 3.572, 8.521], [6.321, 9.27, 5.262], [5.875, 0.778, 13.297], [9.541, 9.507, 8.103], [1.443, 0.467, 10.551], [3.066, 2.214, 5.961], [0.747, 4.302, 10.386], [0.346, 6.641, 5.803], [5.151, 4.137, 20.321], [8.361, 6.556, 20.339], [1.576, 8.183, 18.343], [3.142, 0.155, 22.94], [6.553, -0.022, 20.895], [8.392, 9.247, 22.462], [8.105, 6.676, 16.54], [6.641, 6.842, 24.475], [7.666, 3.948, 18.036], [3.424, -0.246, 16.508], [7.755, 4.786, 16.215], [4.723, 8.468, 12.97], [10.142, 5.403, 22.952], [3.138, 4.029, 24.425], [8.395, 2.738, 24.048], [8.255, 5.93, 18.47], [4.893, 7.99, 24.046], [7.045, 8.055, 20.289], [1.393, 6.519, 22.659], [4.891, 1.273, 22.655], [4.892, 6.521, 22.657], [3.14, 9.279, 24.408], [9.987, -0.413, 16.589], [6.077, 1.034, 19.268], [1.111, 5.293, 18.719], [0.524, 6.804, 13.48], [5.516, 1.179, 16.992], [10.193, -0.004, 20.8], [10.14, 6.841, 24.474], [3.142, 5.402, 22.952], [2.752, 0.158, 20.813], [2.486, 1.655, 19.54], [4.835, 7.149, 19.038], [9.809, 8.006, 20.228], [6.641, 5.405, 22.949], [1.477, 9.622, 16.873], [10.146, 1.588, 24.468], [1.299, 0.847, 15.351], [8.392, 7.993, 24.046], [3.45, 5.192, 20.423], [8.397, 3.997, 22.469], [1.396, 1.273, 22.65], [1.388, 9.244, 22.461], [7.856, 0.377, 18.795], [6.644, 9.285, 24.418], [2.97, 7.993, 20.508], [4.898, 9.246, 22.462], [10.147, 4.031, 24.426], [1.274, 9.238, 20.239], [3.142, 1.585, 24.475], [5.696, 4.79, 18.264], [4.34, 2.304, 19.969], [4.888, 3.995, 22.469], [4.892, 2.738, 24.05], [1.413, 0.177, 18.62], [6.643, 4.032, 24.42], [2.72, 6.546, 19.033], [4.994, 8.686, 20.386], [8.446, 9.654, 20.217], [6.772, 2.928, 19.55], [8.391, 6.522, 22.657], [10.144, 0.154, 22.942], [6.642, 1.591, 24.471], [1.392, 7.988, 24.046], [6.642, 0.156, 22.943], [3.145, 6.839, 24.478], [10.142, 9.283, 24.417], [8.394, 1.272, 22.655], [9.684, 3.698, 18.498], [4.745, -0.466, 19.06], [1.395, 2.737, 24.048], [1.392, 3.993, 22.466], [2.523, 0.484, 13.092], [1.791, 2.87, 13.926], [6.703, 5.38, 20.853], [0.833, 6.657, 15.047], [8.441, 8.492, 17.738], [6.542, 6.315, 12.68], [4.003, 1.932, 15.225], [3.94, 1.193, 16.518], [8.682, 9.33, 16.472], [6.379, 4.728, 12.7], [7.502, -0.228, 16.162], [1.109, 3.09, 19.894], [8.603, 8.323, 15.326], [3.993, 4.432, 14.718], [1.811, 5.523, 15.161], [8.098, 6.222, 12.514], [3.206, 1.99, 17.601], [1.544, 1.399, 13.969], [1.327, 8.028, 15.532], [10.233, 3.493, 15.66], [6.663, 10.278, 12.176], [10.051, 6.211, 15.751], [10.012, 5.058, 20.607], [0.238, 4.283, 19.468], [7.828, 2.323, 16.786]]}, "run_times": ["melt and quench of 2 cells with the learned potential PET-MAD, 64 runs (169 atoms): 2,009 to 7,471 s each on 4 vCPUs (AMD EPYC, Intel Xeon).", "r²SCAN relaxation, 128 runs (169 atoms): 152 to 1,384 s each on 16 vCPUs (AMD EPYC, Intel Xeon).", "HSE06 single point, 4 runs (169 atoms): 619 to 763 s each on 16 vCPUs (AMD EPYC)."]}